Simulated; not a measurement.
{"formula": "La3BiPN", "space_group": "P2_1/m", "property": "band gap", "method": {"name": "HSE06, without phonons or spin–orbit coupling, but for the values that name the coupling", "program": "dft", "known_error": "In our tests HSE06 closed several narrow gaps, of up to 0.3 eV, and an optical one of 0.75 eV. A zero can also be false where the real crystal has a lower symmetry."}, "notes": ["The calculation keeps the crystal's symmetry, so it could miss a gap that needs orbitals or charges to order, or atoms to pair."], "caution": "The crystal's structure or ground state is in some doubt; see the notes after the results.", "structure": {"cell": {"a": 9.009, "b": 4.375, "c": 9.627, "beta": 104.38}, "sites": [["La", "2e", 0.059, 0.25, 0.3364], ["La", "2e", 0.3349, 0.25, 0.9742], ["La", "2e", 0.6038, 0.25, 0.3409], ["Bi", "2e", 0.6978, 0.25, 0.7343], ["P", "2e", 0.159, 0.25, 0.6423], ["N", "2e", 0.5893, 0.25, 0.1055]], "relaxed_in": "r²SCAN+rVV10", "starting_structure": "a calculated one from the Alexandria database"}, "values": {"band_gap_eV": 0.0, "band_gap_with_spin_orbit_eV": 0.0}, "ground_state": {"method": "r²SCAN+rVV10", "program": "dft", "energy_above_hull_meV_per_atom": 110, "band_gap_eV": 0.0, "band_gap_with_spin_orbit_eV": 0.0, "magnetic_order": "none"}, "notes_on_the_results": {"notes": ["The valence and conduction bands overlap, by at least 0.07 eV.", "When HSE06 is made self-consistent with spin–orbit coupling, any gap is still under 0.05 eV.", "The remaining notes are on the crystal's structure and ground state.", "The ground state's bands, in r²SCAN+rVV10, touch or overlap only slightly, and that functional can close a real gap."]}, "run_times": {"this_property": ["HSE06 single point with band energies (12 atoms, 48 k-points, bands at 4 k-points): 50 s on 16 vCPUs (Intel Xeon).", "HSE06+SOC single point with band energies (12 atoms, 48 k-points, bands at 4 k-points): 6.2 min on 32 vCPUs (Intel Xeon).", "Together these used 3.5 vCPU-hours."]}}